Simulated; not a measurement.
{"formula": "Sr3Mg2Al7", "space_group": "R-3m", "property": "orbital make-up of the electronic states", "method": {"name": "r²SCAN, with Löwdin's projections of the states", "program": "our DFT code", "known_error": "In our tests on 61 crystals, our DFT code and VASP agreed within 0.05 eV on a centre and 1 point on a share nine times in ten, but another choice of orbitals often changes a share by 10 to 60% of itself, and typically moves a centre by 0.1 eV, or by 0.3 for an early metal's d and 0.7 for a metal's p."}, "notes": ["Our DFT code projects the states on free atoms' orbitals, made orthogonal by Löwdin's method, and our own script averages over energy, so counts and shares are approximate.", "A shell's centre is the mean energy of the middle 80% of its filled states, over all its element's atoms, and its marks are the means around their 10% and 90% points. Its count includes its share of the bonds, so a formally empty shell has one too.", "Energies are from the Fermi level, and states are counted down to −17 eV. A shell may have gaps between its marks, so its centre is a mean and needn't be a level. Weight in a distant band can pull a mark far out, and the centre too.", "Densities of states are of both spins, and are converged to about 5%, except beside narrow peaks and in dips. Those at the Fermi level are averaged over about 0.1 eV, so beside a steep edge they take in its tail.", "The rest of the states lies in shells that aren't named, such as most elements' outer s, or in no orbital, as between the atoms. Most metals' empty p shells aren't projected on, so their neighbours' counts and shares take in part of that weight.", "The empty d shell of Sr is projected on for the shares, and not for the counts.", "The d shell of Sr is wide enough to take in part of the neighbours' states, so its weight at the Fermi level can be too high."], "structure": {"cell": {"a": 5.87, "c": 27.824}, "sites": [["Sr", "3a", 0, 0, 0], ["Sr", "6c", 0, 0, 0.1418], ["Mg", "6c", 0, 0, 0.3346], ["Al", "3b", 0, 0, 0.5], ["Al", "18h", 0.1643, 0.8357, 0.2491]], "relaxed_in": "r²SCAN", "starting_structure": "a calculated one from the Alexandria database"}, "values": {"filled_shells": {"Al 3p": {"electrons_per_atom": 2.7, "centre_eV": -2.6, "lower_mark_eV": -6.2, "upper_mark_eV": -0.6}}, "states_at_the_fermi_level_per_eV_per_atom": 0.4, "mean_states_per_eV_per_atom_in_ranges_from_the_fermi_level": {"−1.5 to 0 eV": 0.45, "−0.3 to 0 eV": 0.41, "0 to 0.3 eV": 0.36, "0 to 1.5 eV": 0.39}, "shares_at_the_fermi_level_percent": {"Al 3p": 52, "Sr 4d": 29, "the rest": 19}, "states_at_the_fermi_level_per_eV_per_atom_of_its_element": {"Sr 4d": 0.47, "Al 3p": 0.36}}, "ground_state": {"method": "r²SCAN", "program": "our DFT code", "energy_above_hull_meV_per_atom": 13, "magnetic_order": "none"}, "notes_on_the_results": {"notes": ["Within 1.5 eV of the Fermi level the density of states, per eV and atom and averaged over about 0.1 eV, is highest (0.67) at −1.45 eV. It stays above half of that from −2.63 to +0.88 eV, which reaches beyond those 1.5 eV. Within 1.5 eV of the Fermi level it is lowest (0.33) at +0.90 eV."]}, "run_times": {"this_property": ["Our DFT code, r²SCAN single point with density of states, 2 runs (12 atoms, 7×7×7 k-mesh, 13×13×13 k-mesh for the density of states): 22 to 23 s each on 16 vCPUs (AMD EPYC).", "Of these, the runs added for the analysis of the shells (methods run: r²SCAN) used 6.1 vCPU-minutes.", "Of these, the runs added for the analysis of the Fermi level (methods run: r²SCAN) used 5.9 vCPU-minutes.", "A calculation may also rest on runs that weren't added for it."]}}